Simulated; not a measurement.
{"formula": "Ga4SnSb2Se", "space_group": "I-42m", "property": "point defect", "of": {"defect": "N on Se's site"}, "method": {"name": "r²SCAN+rVV10 supercell at one k-point, searched from several starting structures in PBEsol, corrected for its size, and set against HSE06's band edges", "program": "VASP 6.6.1, with our DFT code for the band edges and the permittivity, and pydefect 0.10.1 for the correction", "known_error": "Twenty-four acceptors' levels were 0.26 eV from measured ones on average, and mostly too deep; formation energies were 0.5 eV off for Schottky and Frenkel pairs, nearly all in halides, and a like calculation of neutral oxygen vacancies was 0.8 eV off."}, "notes": ["N₂ is taken as no richer than at 1000 K and 1 bar, and all else is at 0 K.", "Only the nearest neighbours are listed, so longer bonds may be left out.", "The remaining notes are on the crystal's structure and ground state.", "The ground state's two gaps alone don't show whether spin–orbit coupling has inverted the bands.", "With spin–orbit coupling a gap in r²SCAN+rVV10 is usually too narrow, unless the bands are inverted, so it needn't be nearer the real one than the gap without."], "caution": "Some of these results are doubtful; see the notes after them.", "values": {"host_band_gap_eV": 0.67, "stable_charges": [0, -1], "transition_levels": [{"charges": "0/-1", "above_valence_band_eV": 0.02, "below_conduction_band_eV": 0.65, "kind": "shallow acceptor"}], "formation_energy_with_fermi_level_at_valence_band_top_eV": {"0": 2.04, "-1": 2.06}, "formation_energy_with_fermi_level_in_mid_gap_eV": 1.72, "growth_for_these_energies": {"favours_the_defect": "most", "chemical_potentials_from_elements_at_0_K_eV": {"N": -1.43, "Se": -1.35}, "in_equilibrium_with": ["the phases into which the crystal would decompose, in its place", "solid GaSe from the Materials Project", "solid GaN from the Materials Project"]}}, "structure": {"cell": {"a": 6.032, "c": 12.081}, "sites": [["Ga", "8i", 0.2473, 0.2473, 0.3778], ["Sn", "2a", 0, 0, 0], ["Sb", "4d", 0, 0.5, 0.25], ["Se", "2b", 0, 0, 0.5]], "relaxed_in": "r²SCAN+rVV10", "starting_structure": "a calculated one from the Alexandria database"}, "ground_state": {"method": "r²SCAN+rVV10", "program": "our DFT code", "energy_above_hull_meV_per_atom": 47, "magnetic_order": "none"}, "notes_on_the_results": {"notes": ["Charges from +1 to −1 were calculated, in a supercell of 48 atoms whose images lie 11.3 Å apart. There, at one mean-value k-point, away from Γ, VASP relaxed ten defect structures with PBEsol, and then, with r²SCAN+rVV10, the best at each charge that the defect held. A relaxation stops, often at its first step in the second functional, once it is predicted to gain under 4 meV more in the first or 8 meV in the second, and that gain is counted. One that runs out of steps may have up to 50 meV left. The size correction (after Kumagai and Oba) uses a static permittivity of 16.0 to 17.5 by axis, from our DFT code's perturbation theory with r²SCAN. That functional gives this crystal a direct gap of only 0.35 eV, so the permittivity is a rough one, from a coarse k-mesh that avoids the points of high symmetry.", "Aligned by the mean electrostatic potential, HSE06's valence-band top lies 0.12 eV below r²SCAN+rVV10's, and its conduction-band bottom 0.22 eV above r²SCAN+rVV10's, whose gap is 0.34 eV with the supercell's settings. These values leave out spin–orbit coupling, which narrows the ground state's gap by 0.12 eV. Unless it is said below, a deep level stays put while those edges move, so its depth changes by that edge's shift.", "The level (0/−1) is shallow: no deeper state of its hole was found by a search that began in PBEsol, and a hydrogen-like model with a calculated band mass of 0.38 free-electron masses binds it by roughly 0.019 eV.", "At a charge of −1, it has 4 Ga at 2.06 Å, where Se had 4 Ga at 2.57 Å.", "These energies put the crystal 47 meV per atom above its competing phases of other formulas, so it is taken as level with them, which narrows the chemical potentials' range or fixes them.", "At a charge of −1 at least one starting structure didn't settle, or rearranged the whole cell, and is left out.", "With the Fermi level at the valence-band top, the formation energy is 7.85 eV at a charge of +1. By these runs that charge is never stable, and in a larger cell the defect may not keep it.", "The remaining notes are on the crystal's structure and ground state.", "In r²SCAN+rVV10, a gap as narrow as this crystal's is often half the real one, or less."]}, "run_times": {"this_property": ["Our DFT code, r²SCAN single point, 2 runs (8 atoms): 7 s (75 k-points) and 12 s (200 k-points) on 4 vCPUs (AMD EPYC).", "Our DFT code, r²SCAN single point with band energies, 4 runs (8 atoms, 5×5×5 k-mesh): from 6 s (bands at 4 k-points) to 19 s (bands at 70 k-points) on 4 vCPUs, summing to 44 s.", "Our DFT code, HSE06 single point with band energies (8 atoms, 75 k-points, bands at 2 k-points): 41 s on 16 vCPUs (AMD EPYC).", "Our DFT code, r²SCAN DFPT permittivity and Born charges with their ground state (8 atoms, 75 k-points): 9.6 min on 4 vCPUs (AMD EPYC 9R45).", "Our DFT code, r²SCAN DFPT Γ-point phonons with their ground state (8 atoms, 75 k-points): 12 min on 16 vCPUs (AMD EPYC).", "pydefect, finite-size charge corrections, 9 runs: 2 to 5 s each on 4 vCPUs, summing to 25 s.", "Its runs, timed or not, include those on the perfect crystal, and any on an element, but not those behind its hull of competing phases."]}}